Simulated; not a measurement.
{"formula": "Ti10O13", "space_group": "C2/m", "property": "plasma frequency and Fermi velocity", "method": {"name": "r²SCAN+U (U = 1.4 eV on Ti)", "program": "The DFT code and BoltzTraP2 26.3.1", "known_error": "In our tests on 28 metals, its plasma frequencies missed the measured ones by 13% in the median and were mostly too high, most of all in the magnets Fe and FeSn, at 1.7 and 2.6 times the measured."}, "notes": ["BoltzTraP2 interpolated the bands from 614 irreducible k-points. The sums over the Fermi surface are at 300 K, without spin–orbit coupling. The plasma frequency is Drude's, unscreened. All electrons are taken to have one mean free path λ, which isn't calculated. Correlations that make electrons heavier are left out.", "These figures depend on the U, and this method can leave a real Mott insulator metallic.", "These are the figures of the magnetic order that is given, and can change much with that order.", "The remaining notes are on the crystal's structure and ground state.", "r²SCAN+U can choose the wrong magnetic order, or give one to a crystal that really has none.", "A U can give moments to a compound with one d electron that really has none, as it does the metal SrVO₃, and VO₂, whose ions really pair."], "caution": "Some of these results are doubtful; see the notes after them.", "structure": {"cell": {"a": 9.348, "b": 4.21, "c": 12.285, "beta": 94.31}, "sites": [["Ti", "4i", 0.05, 0, 0.3775], ["Ti", "4i", 0.1187, 0, 0.1534], ["Ti", "4i", 0.1895, 0, 0.9261], ["Ti", "4i", 0.3332, 0, 0.4575], ["Ti", "4i", 0.4335, 0, 0.2295], ["O", "2a", 0, 0, 0], ["O", "4i", 0.0742, 0, 0.7744], ["O", "4i", 0.1419, 0, 0.5395], ["O", "4i", 0.2393, 0, 0.3038], ["O", "4i", 0.3105, 0, 0.0783], ["O", "4i", 0.3794, 0, 0.847], ["O", "4i", 0.4628, 0, 0.6094]], "relaxed_in": "r²SCAN+U (U = 1.4 eV on Ti)", "starting_structure": "a calculated one from the Materials Project"}, "values": {"plasma_frequency_eV": 2.06, "rms_fermi_velocity_1e5_m_per_s": 4.55, "resistivity_times_mean_free_path_1e-16_ohm_m2": 54.2, "lowest_plasma_frequency_eV": 0.06, "highest_plasma_frequency_eV": 3.31, "resistivity_times_mean_free_path_along_best_axis_1e-16_ohm_m2": 22.3, "resistivity_times_mean_free_path_along_worst_axis_1e-16_ohm_m2": null}, "ground_state": {"method": "r²SCAN+U", "program": "dft", "energy_above_hull_meV_per_atom": 40, "magnetic_order": "antiferromagnetic"}, "notes_on_the_results": {"notes": ["The plasma frequency is 3.31 eV along b, 1.34 along a and 0.06 normal to the ab plane, with a root mean square of 2.06. On their own k-mesh, these sums have 0.082 states per eV and atom at the Fermi level.", "The resistivity times λ is 22.3 × 10⁻¹⁶ Ω m² along b, 94.9 along a and 61000 normal to the ab plane, with a harmonic mean of 54.2. A product of over 999 isn't given as a value, since it is only rough, and the k-mesh's noise can make it far too low.", "A plasma frequency under 0.2 eV may be mostly the k-mesh's noise.", "The remaining notes are on the crystal's structure and ground state.", "The lowest calculated mixture of competing phases rests on the fitted energy of Ti, with which that metal's compounds are usually off by 0.1 eV for each of its atoms, and seldom by over 0.3. Alloys and other metal-rich compounds of Ti are left out in r²SCAN+U, and one of them might lower the mixture.", "The crystal comes out as a metal with its U, which suits insulators: a U favours moments, and an order of charges or orbitals that would open a gap can be missed."]}, "run_times": {"this_property": ["r²SCAN+U single point with band energies, 5 runs (23 atoms, 400 k-points, spin-polarised): from 78 s (bands at 82 k-points) to 6.8 min (bands at 320 k-points) on 16 vCPUs, summing to 16 min.", "BoltzTraP2, band interpolation and Boltzmann transport, 3 runs (23 atoms, 12 bands): from 4 s (82 irreducible k-points) to 4 s (614 irreducible k-points) on 4 vCPUs (Intel Xeon), summing to 12 s.", "Together these used 4.3 vCPU-hours."]}}